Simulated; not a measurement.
{"formula": "HfAl2Si", "space_group": "Cmcm", "property": "plasma frequency and Fermi velocity", "method": {"name": "r²SCAN", "program": "The DFT code and BoltzTraP2 26.3.1", "known_error": "In our tests on 28 metals, its plasma frequencies missed the measured ones by 13% in the median and were mostly too high, most of all in the magnets Fe and FeSn, at 1.7 and 2.6 times the measured."}, "notes": ["BoltzTraP2 interpolated the bands from 1751 irreducible k-points. The sums over the Fermi surface are at 300 K, without spin–orbit coupling. The plasma frequency is Drude's, unscreened. All electrons are taken to have one mean free path λ, which isn't calculated. Correlations that make electrons heavier are left out."], "values": {"plasma_frequency_eV": 4.48, "rms_fermi_velocity_1e5_m_per_s": 6.8, "resistivity_times_mean_free_path_1e-16_ohm_m2": 17.3, "lowest_plasma_frequency_eV": 3.42, "highest_plasma_frequency_eV": 5.51, "resistivity_times_mean_free_path_along_best_axis_1e-16_ohm_m2": 12.0, "resistivity_times_mean_free_path_along_worst_axis_1e-16_ohm_m2": 30.6}, "structure": {"cell": {"a": 3.747, "b": 9.376, "c": 7.433}, "sites": [["Hf", "4c", 0, 0.0584, 0.25], ["Al", "8f", 0, 0.3661, 0.0526], ["Si", "4c", 0, 0.7665, 0.25]], "relaxed_in": "r²SCAN", "starting_structure": "a calculated one from the Alexandria database"}, "ground_state": {"method": "r²SCAN", "program": "dft", "energy_above_hull_meV_per_atom": 85, "magnetic_order": "none"}, "notes_on_the_results": {"notes": ["The plasma frequency is 5.51 eV along c, 4.25 along a and 3.42 along b, with a root mean square of 4.48. On their own k-mesh, these sums have 0.27 states per eV and atom at the Fermi level.", "The resistivity times λ is 12.0 × 10⁻¹⁶ Ω m² along c, 17.3 along a and 30.6 along b, with a harmonic mean of 17.3."]}, "run_times": {"this_property": ["r²SCAN single point with band energies (8 atoms, 432 k-points, bands at 120 k-points): 19 s on 4 vCPUs (AMD EPYC).", "r²SCAN single point with band energies, 6 runs (8 atoms, 432 k-points): from 6 s (bands at 276 k-points) to 20 s (bands at 1,751 k-points) on 16 vCPUs (AMD EPYC), summing to 64 s.", "BoltzTraP2, band interpolation and Boltzmann transport, 4 runs (8 atoms, 4 bands): from 7 s (120 irreducible k-points) to 18 s (1,751 irreducible k-points) on 4 vCPUs (AMD EPYC), summing to 40 s.", "Together these used 21 vCPU-minutes."]}}